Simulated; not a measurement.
{"formula": "HfI4", "space_group": "C2/c", "property": "point defect", "of": {"defect": "Se on I's site", "site": ["I", "8f", 0.0633, 0.1161, 0.6201]}, "method": {"name": "HSE06 supercell at one k-point, with the atoms held where r²SCAN+rVV10 left them after a search in PBEsol, and corrected for its size", "program": "VASP 6.6.1, with our DFT code for the band gap and the permittivities, and pydefect 0.10.1 for the correction"}, "notes": ["Only the nearest neighbours are listed, so longer bonds may be left out.", "The remaining notes are on the crystal's structure and ground state.", "The gap of a halide in r²SCAN+rVV10 is typically 25 to 35% too narrow, by our tests.", "With spin–orbit coupling a gap in r²SCAN+rVV10 is usually too narrow, so it needn't be nearer the real one than the gap without."], "caution": "Some of these results are doubtful; see the notes after them.", "values": {"host_band_gap_eV": 2.86, "stable_charges": [1, 0, -1], "transition_levels": [{"charges": "+1/0", "above_valence_band_eV": 0.67, "below_conduction_band_eV": 2.2}, {"charges": "0/-1", "above_valence_band_eV": 0.85, "below_conduction_band_eV": 2.02}]}, "structure": {"cell": {"a": 11.801, "b": 11.813, "c": 12.918, "beta": 116.36}, "sites": [["Hf", "8f", 0.0772, 0.1385, 0.1248], ["I", "8f", 0.0535, 0.3658, 0.115], ["I", "8f", 0.0633, 0.1161, 0.6201], ["I", "8f", 0.1742, 0.1172, 0.37], ["I", "8f", 0.1898, 0.3759, 0.8645]], "relaxed_in": "r²SCAN+rVV10", "starting_structure": "a measured one from the Crystallography Open Database"}, "ground_state": {"method": "r²SCAN+rVV10", "program": "our DFT code", "energy_above_hull_meV_per_atom": 0, "magnetic_order": "none"}, "notes_on_the_results": {"notes": ["Charges from +1 to −1 were calculated, in a supercell of 60 atoms whose images lie 11.8 Å apart. There, at one mean-value k-point, away from Γ, VASP relaxed eleven defect structures with PBEsol, and then, with r²SCAN+rVV10, the best at each charge that the defect held. A relaxation stops, often at its first step in the second functional, once it is predicted to gain under 4 meV more in the first or 8 meV in the second, and that gain is counted. One that runs out of steps may have up to 50 meV left. The size correction (after Kumagai and Oba) uses a static permittivity of 5.5 to 9.0 by axis. Of three sites it is on the one that is lowest at a charge of −1, by 0.00 and 0.70 eV in PBEsol. Its other charges were started only there, and on another site its levels may differ. Of the four sites that I has, only three were calculated.", "VASP then ran HSE06 on three of the defect's structures and on the perfect cell, with the atoms held. Those are the states that were stable in r²SCAN or might become so, and the hybrid hasn't tested any other charge. The valence-band top is the perfect cell's highest level, moved by r²SCAN's step from its k-point to the true top, and the gap of 2.9 eV is HSE06's by our DFT code. These values leave out spin–orbit coupling, which narrows the ground state's gap by 0.28 eV.", "As the Fermi level rises through the gap, the defect's charge goes from +1 to 0, then −1. (+1/0) lies 0.67 eV above the valence-band top and 2.20 eV below the conduction-band bottom. (0/−1) lies 0.85 eV above the valence-band top and 2.02 eV below the conduction-band bottom.", "Counting from the valence-band top, the study from r²SCAN+rVV10's energies, in the same gap, has (+1/0) at 0.48 eV; (0/−1) at 0.82 eV.", "At a charge of −1, it has 2 Hf at 2.50 to 2.60 Å, where I had 2 Hf at 2.86 to 3.01 Å. At a charge of 0, with one unpaired electron and 81% of the atoms' spin on one Se and one I, it has 2 Hf at 2.62 to 2.69 Å, where I had 2 Hf at 2.86 to 3.01 Å, and lies 0.4 Å off the site. At a charge of +1, it has 1 I at 2.58 Å and 2 Hf at 2.79 Å, where I had 2 Hf at 2.86 to 3.01 Å, and lies 0.6 Å off the site, and one I atom has moved 0.9 Å towards the defect's site.", "The charge 0 is stable by only 0.09 eV, which is within this method's error, so it may not be stable at all. HSE06 often makes so wide a gap too narrow, by a few tenths of an eV or, in the widest, by over 2 eV, so levels may lie further from one edge or both than is given, and one just inside the true gap may be missed.", "The remaining notes are on the crystal's structure and ground state.", "The ground state's band edges weren't searched for again with spin–orbit coupling, so its gap with that may be too wide."], "on_the_method": {"known_error": "Only two deep acceptors' levels were checked, which were 0.06 and 0.13 eV deeper than measured."}}, "run_times": {"this_property": ["Our DFT code, r²SCAN single point (20 atoms, 12 k-points): 16 s on 4 vCPUs (AMD EPYC).", "Our DFT code, r²SCAN single point (20 atoms, 75 k-points): 20 s on 16 vCPUs (AMD EPYC).", "Our DFT code, r²SCAN single point with band energies, 2 runs (20 atoms): 16 s (30 k-points, bands at 4 k-points) and 37 s (12 k-points, bands at 42 k-points) on 16 vCPUs.", "Our DFT code, r²SCAN single point with band energies (20 atoms, 12 k-points, bands at 5 k-points): 25 s on 4 vCPUs (AMD EPYC).", "Our DFT code, HSE06 single point with band energies (20 atoms, 12 k-points, bands at 1 k-point): 6.4 min on 32 vCPUs (Intel Xeon).", "Our DFT code, r²SCAN DFPT Γ-point phonons, permittivity and Born charges with their ground state (20 atoms, 24 k-points, further k-points of its own for the field's response): 4.4 min on 16 vCPUs (Intel Xeon).", "pydefect, finite-size charge corrections, 12 runs: 2 to 4 s each on 4 vCPUs, summing to 32 s.", "Its runs, timed or not, include those on the perfect crystal, and the semilocal search for the defect's structures."]}}